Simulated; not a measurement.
{"formula": "Y3ZrPd12", "space_group": "P4/mmm", "property": "electric field gradients and quadrupole couplings", "method": {"name": "r²SCAN", "program": "our DFT code", "known_error": "In our tests on 74 crystals, 83 quadrupole couplings of various elements lay typically 10% from the measured ones, and within 25% four times in five, though small ones can be far off."}, "notes": ["The gradients are for atoms at rest. Vzz is the tensor's principal value of largest size. A coupling is the size of eQVzz/h, for the isotope's tabulated quadrupole moment Q (Stone, IAEA, INDC(NDS)-0833, 2021). A site's number counts its element's sites in the structure's order."], "caution": "Some of these results are doubtful; see the notes after them.", "structure": {"cell": {"a": 4.068, "c": 16.294}, "sites": [["Y", "1a", 0, 0, 0], ["Y", "2g", 0, 0, 0.2517], ["Zr", "1b", 0, 0, 0.5], ["Pd", "1c", 0.5, 0.5, 0], ["Pd", "1d", 0.5, 0.5, 0.5], ["Pd", "2h", 0.5, 0.5, 0.2542], ["Pd", "4i", 0, 0.5, 0.1269], ["Pd", "4i", 0, 0.5, 0.3817]], "relaxed_in": "r²SCAN", "starting_structure": "a calculated one from the Alexandria database"}, "values": {"sites": {"Y1": {"Vzz_1e21_V_per_m2": null}, "Y2": {"Vzz_1e21_V_per_m2": 0.26, "asymmetry": 0.0}, "Zr": {"Vzz_1e21_V_per_m2": -0.62, "asymmetry": 0.0, "isotope": "91Zr", "quadrupole_coupling_size_MHz": 2.62, "highest_NQR_line_MHz": 0.787}, "Pd1": {"Vzz_1e21_V_per_m2": -11.2, "asymmetry": 0.0, "Vzz_axis": "along c", "isotope": "105Pd", "quadrupole_coupling_size_MHz": 179, "highest_NQR_line_MHz": 53.6}, "Pd2": {"Vzz_1e21_V_per_m2": -8.97, "asymmetry": 0.0, "Vzz_axis": "along c", "isotope": "105Pd", "quadrupole_coupling_size_MHz": 143, "highest_NQR_line_MHz": 42.9}, "Pd3": {"Vzz_1e21_V_per_m2": -10.4, "asymmetry": 0.0, "Vzz_axis": "along c", "isotope": "105Pd", "quadrupole_coupling_size_MHz": 167, "highest_NQR_line_MHz": 50.0}, "Pd4": {"Vzz_1e21_V_per_m2": -10.5, "asymmetry": 0.05, "Vzz_axis": "at right angles to c", "isotope": "105Pd", "quadrupole_coupling_size_MHz": 167, "highest_NQR_line_MHz": 50.0}, "Pd5": {"Vzz_1e21_V_per_m2": -10.0, "asymmetry": 0.15, "Vzz_axis": "at right angles to c", "isotope": "105Pd", "quadrupole_coupling_size_MHz": 160, "highest_NQR_line_MHz": 47.9}}}, "ground_state": {"method": "r²SCAN", "program": "our DFT code", "energy_above_hull_meV_per_atom": 1, "magnetic_order": "none"}, "notes_on_the_results": {"notes": ["In 10²¹ V/m², Vzz comes out as +0.04 (asymmetry 0.00) at Y1. That isn't given as a value, since it changes much with the k-points.", "By Löwdin's projections, Pd1's d orbitals hold 9.39 electrons, and dxy + dx²−y² − (dxz + dyz)/2 − dz² is −0.02, with z along the axis of Vzz; Pd3's d orbitals hold 9.38 electrons, and dxy + dx²−y² − (dxz + dyz)/2 − dz² is −0.02, with z along the axis of Vzz; Pd4's d orbitals hold 9.39 electrons, and dxy + dx²−y² − (dxz + dyz)/2 − dz² is −0.02, with z along the axis of Vzz. These counts move charge from anions to cations, so they compare only between sites with like neighbours, and to about 0.03 electron. A positive imbalance makes Vzz more positive, but uneven p orbitals, which aren't counted, often outweigh it.", "The gradient at Pd1, Pd2, Pd3, Pd4 and Pd5 is what is left of large parts that cancel. In our repeats of gradients over 0.3 × 10²¹ V/m² that passed our other checks, our DFT code's and VASP's sizes differed by over a quarter at 3 of 36 sites of Pd and 12 of 55 of Pt.", "At Y2 and Zr, a coarser mesh of k-points may change the gradient by up to a quarter, or by 0.04 × 10²¹ V/m² where it is small."]}, "run_times": {"this_property": ["Our DFT code, r²SCAN single point with electric field gradients (16 atoms, 676 k-points): 18 s on 16 vCPUs (AMD EPYC).", "Our DFT code, r²SCAN single point with electric field gradients (16 atoms, 324 k-points): 34 s on 4 vCPUs (AMD EPYC).", "Our DFT code, r²SCAN single point (16 atoms, 768 k-points): 31 s on 16 vCPUs (AMD EPYC).", "Together these used 15 vCPU-minutes."]}}